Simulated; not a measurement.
{"formula": "La4Sb2PS", "space_group": "P2/m", "property": "Bader charges", "method": {"name": "r²SCAN+rVV10, with Bader's analysis of the density", "program": "our DFT code", "known_error": "In our tests on over 100 crystals, our DFT code's and VASP's mean charges of an element differed by 0.01 e in the median, and by about 0.3 e at most, in perchlorates, where our DFT code's match a calculation with all the electrons."}, "notes": ["A Bader charge is not an oxidation state: in a salt it's usually smaller, and in an alloy it also counts how the atoms share the space.", "Our own script averages the atoms' charges, and gives any maximum of the density on a bond between two like atoms of a non-metal or metalloid to those atoms.", "Electrons between the atoms, as in an electride, count as an atom's unless the density has a maximum there.", "The values leave out spin–orbit coupling."], "structure": {"cell": {"a": 7.634, "b": 4.413, "c": 7.663, "beta": 109.33}, "sites": [["La", "2m", 0.241, 0, 0.7304], ["La", "2n", 0.2529, 0.5, 0.2679], ["Sb", "1a", 0, 0, 0], ["Sb", "1e", 0.5, 0.5, 0], ["P", "1f", 0, 0.5, 0.5], ["S", "1g", 0.5, 0, 0.5]], "relaxed_in": "r²SCAN+rVV10", "starting_structure": "a calculated one from the Alexandria database"}, "values": {"mean_charges_e": {"La": 1.62, "Sb": -1.6, "P": -1.8, "S": -1.47}, "mean_basin_volumes_Å3": {"La": 23.5, "Sb": 42.2, "P": 34.0, "S": 31.1}}, "ground_state": {"method": "r²SCAN+rVV10", "program": "our DFT code", "energy_above_hull_meV_per_atom": 44, "magnetic_order": "none"}, "run_times": {"this_property": ["Our DFT code, r²SCAN+rVV10 single point with Bader charges (8 atoms, 384 k-points): 21 s on 16 vCPUs (AMD EPYC)."]}}